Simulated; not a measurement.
{"formula": "PbYbBr4", "space_group": "P2/m", "property": "relaxed structure and formation energy", "method": {"name": "r²SCAN+rVV10", "program": "dft", "known_error": "On layered crystals in our tests, it missed measured formation enthalpies by 0.08 eV per atom and volumes by 1.9% on average. Its competing phases and elements may have used any of our builds. Put on one zero, their energies agreed within 0.13 meV per atom in nine of ten, but about one magnetic run in fifty ended in another state."}, "notes": ["A learned potential took the relaxation's first steps, and DFT finished it. No distortion of lower symmetry was looked for, except any that an order of spins or orbitals brings, so the crystal may be unstable against one.", "The hull is built from a list of measured and predicted phases of these elements, in the same method. Most of those were relaxed by a learned potential and then loosely by DFT, which in a few left the potential's cell as it was.", "Without spin–orbit coupling, which lowers free atoms of Tl, Pb, Bi and Po, the cohesive energy is too high.", "A label such as Br1 counts that element's sites, in the structure's order.", "The formation energy is relative to fcc Pb, fcc Yb and solid Br₂.", "Our list of phases has no other structure of this formula, so none was compared.", "r²SCAN binds trivalent Yb too weakly, by about 0.6 eV for each Yb atom beyond its usual error, and divalent YbCl₂ by 0.4, in our tests against measurement.", "With spin–orbit coupling a gap in r²SCAN+rVV10 is usually too narrow, so it needn't be nearer the real one than the gap without."], "caution": "Some of these results are doubtful; see the notes after them.", "values": {"formation_energy_eV_per_atom": -1.601, "energy_above_hull_meV_per_atom": 41, "cohesive_energy_eV_per_atom": 3.48, "band_gap_eV": 0.38, "gap_is_direct": true, "least_direct_gap_eV": 0.38, "density_g_per_cm3": 5.82, "volume_Å3_per_atom": 33.29, "magnetic_order": "none", "formation_energy_with_spin_orbit_eV_per_atom": -1.544, "band_gap_with_spin_orbit_eV": 0.0, "states_at_fermi_level_with_spin_orbit_per_eV_per_atom": null, "dimensions_of_bonding": 2, "is_polar": false, "nearest_neighbours_Å": {"Yb–Br": 2.88, "Pb–Br": 3.03}, "neighbours": {"Pb": "6 Br (4 at 3.03 and 2 at 3.04 Å) [PbBr₆ octahedron, angles 84 to 96°]", "Yb": "6 Br (2 at 2.88 and 4 at 2.89 Å) [YbBr₆ octahedron, angles 85 to 95°]", "Br1": "2 Yb at 2.89 Å and 1 Pb at 3.04 Å", "Br2": "1 Yb at 2.88 Å and 2 Pb at 3.03 Å"}, "lowest_mixture_of_other_formulas": [{"formula": "Yb6Br13", "space_group": "C2/c", "share_of_atoms": 0.528, "formation_energy_eV_per_atom": -2.194, "structure_is_by_analogy": true}, {"formula": "PbBr2", "space_group": "Pnma", "share_of_atoms": 0.458, "formation_energy_eV_per_atom": -1.055, "structure_is_from": "the Materials Project"}, {"formula": "Pb", "share_of_atoms": 0.014}], "energy_above_that_mixture_meV_per_atom": 41}, "structure": {"cell": {"a": 6.272, "b": 4.252, "c": 7.491, "beta": 90.73}, "sites": [["Pb", "1a", 0, 0, 0], ["Yb", "1f", 0, 0.5, 0.5], ["Br", "2m", 0.253, 0, 0.3484], ["Br", "2n", 0.2649, 0.5, 0.8175]], "relaxed_in": "r²SCAN+rVV10", "before_relaxation": {"source": "a calculated one from the Open Quantum Materials Database", "space_group": "P2/m", "cell": {"a": 6.849, "b": 4.316, "c": 7.579, "beta": 90.98}, "sites": [["Pb", "1a", 0, 0, 0], ["Yb", "1f", 0, 0.5, 0.5], ["Br", "2m", 0.2291, 0, 0.3494], ["Br", "2n", 0.24, 0.5, 0.8188]]}}, "notes_on_the_results": {"notes": ["The values with spin–orbit coupling rest on a further run, with no atom moved. All the others leave it out. In our tests on four compounds of Pb, formation energies lay 0.12 eV per atom below measured enthalpies on average without the coupling, and 0.03 below with it. The states vary steeply with energy near the Fermi level, so their average can be far from the density at that level itself.", "With a gap as narrow as this crystal's, r²SCAN+rVV10 can put the wrong valley lowest, as it does in Ge.", "Through its 6 Br, Pb shares edges with 2 Pb and 4 Yb. Through its 6 Br, Yb shares edges with 4 Pb and 2 Yb.", "The strongest bonds, judged by their lengths, form layers, and the shortest contact between those is Br–Br at 3.82 Å.", "No moments survive from a start with parallel spins.", "The band gap is direct, at a point near k = (0.33, 0, 0). The valence bands are as high at Γ, to within 0.01 eV. r²SCAN puts ytterbium's filled 4f states too high, so the real gap may be much wider than r²SCAN's. Here k is in the reciprocal axes of the conventional cell.", "With spin–orbit coupling any gap is at most 0.05 eV."]}, "run_times": {"relaxation_and_ground_state": ["The learned potential PET-MAD, first guess at the structure, which DFT may not use (6 atoms): 20 s on 4 vCPUs (AMD EPYC).", "r²SCAN+rVV10 single point, 5 runs (6 atoms): from 8 s (60 k-points, light settings) to 17 s (48 k-points, spin-polarised) on 4 vCPUs (Intel Xeon), summing to 66 s.", "r²SCAN+rVV10 relaxation, 2 runs (6 atoms): 10 s (90 k-points, 7 steps) and 16 s (180 k-points, 2 steps) on 16 vCPUs (Intel Xeon).", "r²SCAN+rVV10 single point with band energies (6 atoms, 120 k-points, bands at 192 k-points): 10 s on 16 vCPUs (Intel Xeon).", "r²SCAN+rVV10 single point with band energies (6 atoms, 120 k-points, bands at 21 k-points): 12 s on 4 vCPUs (Intel Xeon).", "r²SCAN+rVV10+SOC single point with band energies, 2 runs (6 atoms, 60 k-points): 7 s (bands at 14 k-points) and 7 s (with a search for the band edges over many further k-points) on 16 vCPUs (Intel Xeon).", "r²SCAN+rVV10+SOC single point with density of states (6 atoms, 96 k-points, 768-point k-mesh for the density of states): 93 s on 16 vCPUs (Intel Xeon).", "Together these used 45 vCPU-minutes."]}}